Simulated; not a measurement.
{"formula": "K3In5Se8", "space_group": "P422", "property": "electric field gradients and quadrupole couplings", "method": {"name": "r²SCAN+rVV10", "program": "dft", "known_error": "In our tests on 74 crystals, 83 quadrupole couplings of various elements lay typically 10% from the measured ones, and within 25% four times in five, though small ones can be far off."}, "notes": ["The gradients are for atoms at rest. Vzz is the tensor's principal value of largest size. A coupling is the size of eQVzz/h, for the isotope's tabulated quadrupole moment Q (Stone, IAEA, INDC(NDS)-0833, 2021). A site's number counts its element's sites in the structure's order.", "Spin–orbit coupling is left out, which can move the gradients at and beside In. In our tests it moved some heavy elements' by next to nothing, and Bi's in Bi₂Se₃ by over half.", "The remaining notes are on the crystal's structure and ground state.", "The gap in r²SCAN+rVV10 is typically 20 to 30% too narrow, by our tests."], "values": {"sites": {"K1": {"Vzz_1e21_V_per_m2": 1.65, "asymmetry": 0.0, "isotope": "39K", "quadrupole_coupling_size_MHz": 2.4, "highest_NQR_line_MHz": 1.2}, "K2": {"Vzz_1e21_V_per_m2": 1.73, "asymmetry": 0.0, "isotope": "39K", "quadrupole_coupling_size_MHz": 2.52, "highest_NQR_line_MHz": 1.26}, "K3": {"Vzz_1e21_V_per_m2": 0.67, "asymmetry": 0.0, "isotope": "39K", "quadrupole_coupling_size_MHz": 0.98, "highest_NQR_line_MHz": 0.49}, "In1": {"Vzz_1e21_V_per_m2": 1.44, "asymmetry": 0.0, "Vzz_axis": "along c (towards a neighbouring K)", "isotope": "115In", "quadrupole_coupling_size_MHz": 26.9, "highest_NQR_line_MHz": 4.49}, "In2": {"Vzz_1e21_V_per_m2": -4.28, "asymmetry": 0.1, "Vzz_axis": "along c", "isotope": "115In", "quadrupole_coupling_size_MHz": 79.9, "highest_NQR_line_MHz": 13.3}, "In3": {"Vzz_1e21_V_per_m2": -4.46, "asymmetry": 0.04, "Vzz_axis": "along c", "isotope": "115In", "quadrupole_coupling_size_MHz": 83.2, "highest_NQR_line_MHz": 13.9}, "Se": {"Vzz_1e21_V_per_m2": -21.6, "asymmetry": 0.43}}}, "structure": {"cell": {"a": 8.013, "c": 6.902}, "sites": [["K", "1a", 0, 0, 0], ["K", "1b", 0, 0, 0.5], ["K", "1c", 0.5, 0.5, 0], ["In", "1d", 0.5, 0.5, 0.5], ["In", "2e", 0.5, 0, 0], ["In", "2f", 0.5, 0, 0.5], ["Se", "8p", 0.1743, 0.3267, 0.7495]], "relaxed_in": "r²SCAN+rVV10", "starting_structure": "a calculated one, made by putting other elements into a structure from the Materials Project or the Crystallography Open Database and relaxing it with the learned potential PET-OMat"}, "ground_state": {"method": "r²SCAN+rVV10", "program": "dft", "energy_above_hull_meV_per_atom": 26, "magnetic_order": "none"}, "notes_on_the_results": {"notes": ["By Löwdin's projections, In1's p orbital along the axis of Vzz holds 0.34 electrons, and the two across it 0.33 each on average; In2's p orbital along the axis of Vzz holds 0.52 electrons, and the two across it 0.55 each on average; In3's p orbital along the axis of Vzz holds 0.52 electrons, and the two across it 0.53 each on average. These counts move charge from anions to cations, so they compare only between sites with like neighbours, and to about 0.03 electron. In our tests an imbalance of under 0.2 electron followed the gradient poorly."]}, "run_times": {"this_property": ["r²SCAN+rVV10 single point with electric field gradients (16 atoms, 96 k-points): 67 s on 4 vCPUs (Intel Xeon).", "r²SCAN+rVV10 single point (16 atoms, 96 k-points): 97 s on 4 vCPUs (Intel Xeon).", "Together these used 11 vCPU-minutes."]}}